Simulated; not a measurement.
{"formula": "ScHfIn2", "space_group": "P4/mmm", "property": "altermagnetism and spin splitting", "method": {"name": "r²SCAN", "program": "dft", "known_error": "Its classing of a given order agreed with a second analysis for all 137 antiferromagnets in our tests, so it is as sure as the calculated order and structure."}, "notes": ["The values leave out spin–orbit coupling.", "The remaining notes are on the crystal's structure and ground state.", "r²SCAN can give a metal moments that are too large, or that the real one lacks, and can choose the wrong order."], "caution": "The crystal's structure or ground state is in some doubt; see the notes after the results.", "structure": {"cell": {"a": 3.136, "c": 8.844}, "sites": [["Sc", "1a", 0, 0, 0], ["Hf", "1b", 0, 0, 0.5], ["In", "2h", 0.5, 0.5, 0.2515]], "relaxed_in": "r²SCAN", "starting_structure": "a calculated one from the Alexandria database"}, "values": {"is_altermagnet": false, "largest_spin_moment_within_a_sphere_μB": 0.45}, "ground_state": {"method": "r²SCAN", "program": "dft", "energy_above_hull_meV_per_atom": 1, "magnetic_order": "antiferromagnetic", "kind_of_order_is_decided_in_this_method": false}, "notes_on_the_results": {"notes": ["In the calculated order, spins are parallel out to 7.01 Å, and opposed in all of the Sc–Sc pairs at 8.84 Å and in none at 8.87 Å. The real crystal's pattern can be another.", "It isn't an altermagnet, since a translation takes one spin's atoms to the other's, which makes the two spins' bands the same at every k-point. None of the orders that were searched is one.", "The remaining notes are on the crystal's structure and ground state.", "The magnetic order is undecided, since the lowest states are too close to rank with confidence."]}}